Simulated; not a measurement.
{"formula": "AgWCl6", "space_group": "P-1", "property": "band gap", "method": {"name": "HSE06, without phonons or spin–orbit coupling", "program": "dft", "known_error": "In our one test on a magnet of a 4d or 5d metal HSE06's gap was about 2 eV wider than the measured one, and in 44 magnetic insulators of 3d metals it missed by 0.7 eV on average."}, "notes": ["The least direct gap is taken within one spin.", "Spin–orbit coupling, which is left out, may change this gap.", "An atomic sphere holds only a third to three quarters of a 4d or 5d ion's spin.", "Coordinates of k are in the reciprocal axes of the conventional cell.", "The remaining notes are on the crystal's structure and ground state.", "The magnetic orders were compared without spin–orbit coupling, which is strong on W, and can change which is lowest.", "r²SCAN+U+rVV10 can choose the wrong magnetic order, or give one to a crystal that really has none.", "A U can give moments to a compound with one d electron that really has none, as it does the metal SrVO₃, and VO₂, whose ions really pair.", "With a U, an order of the d orbitals can distort a crystal far more than it really does."], "caution": "The crystal's structure or ground state is in some doubt; see the notes after the results.", "structure": {"cell": {"a": 6.137, "b": 6.191, "c": 6.717, "alpha": 62.63, "beta": 63.48, "gamma": 60.4}, "sites": [["Ag", "1a", 0, 0, 0], ["W", "1h", 0.5, 0.5, 0.5], ["Cl", "2i", 0.1013, 0.4452, 0.7355], ["Cl", "2i", 0.2771, 0.9028, 0.2618], ["Cl", "2i", 0.4467, 0.7171, 0.7332]], "relaxed_in": "r²SCAN+U+rVV10 (U = 3 eV on W)", "starting_structure": "a calculated one from the Alexandria database"}, "values": {"band_gap_eV": 0.71, "gap_type": "indirect", "valence_top_at": "Γ", "conduction_bottom_at": "zone-boundary point k = (0.5, 0.5, 0.5)", "least_direct_gap_eV": 0.86, "least_direct_gap_at": "Γ", "band_gap_with_spin_orbit_eV": null, "sizes_of_the_largest_moments_within_atomic_spheres_μB": {"W": 0.6}}, "ground_state": {"method": "r²SCAN+U+rVV10", "program": "dft", "energy_above_hull_meV_per_atom": 6, "band_gap_eV": 0.44, "band_gap_with_spin_orbit_eV": 0.4, "magnetic_order": "ferromagnetic", "kind_of_order_is_decided_in_this_method": false}, "notes_on_the_results": {"notes": ["Both edges belong to the majority spin.", "HSE06 with spin–orbit coupling isn't set up here for magnets. The change that the coupling makes in r²SCAN+U+rVV10 would leave a gap of 0.67 eV, but what it does to this partly filled shell there needn't hold in HSE06.", "The remaining notes are on the crystal's structure and ground state.", "The crystal's relaxation began in space group R-3 with 8 atoms in the primitive cell, and didn't keep that symmetry.", "The magnetic order is undecided, since the lowest states are too close to rank with confidence.", "The gap depends on the order: in r²SCAN+U+rVV10 and on the same k-points, another state, with opposed spins and no net moment, has a gap that is 0.50 eV wider.", "The gap in r²SCAN+U+rVV10 may be too narrow, but a U on Mo or W can also open a gap in a crystal that is really a metal."]}, "run_times": {"this_property": ["HSE06 single point with band energies, 2 runs (8 atoms, 48 k-points, bands at 6 k-points, spin-polarised): 42 to 65 s each on 16 vCPUs.", "PBEsol+U single point, 2 runs (8 atoms, 3×3×3 k-mesh, spin-polarised): 14 to 16 s each on 4 vCPUs (Intel Xeon).", "PBEsol+U search for the lowest filling of the orbitals (8 atoms, 3×3×3 k-mesh, spin-polarised, light settings): 2.2 min on 4 vCPUs (Intel Xeon).", "Together these used 39 vCPU-minutes."]}}